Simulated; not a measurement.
{"formula": "Pd2HfGa", "space_group": "Fm-3m", "property": "relaxed structure and ground state", "method": {"name": "r²SCAN", "program": "VASP 6.6.1", "in_general": "The crystal is relaxed with density functional theory in VASP, a plane-wave PAW code, using r²SCAN, a meta-GGA functional, with spin. DFT starts from a learned potential's guess (PET-MAD or PET-OMat) where that lies near the starting structure, and from the starting structure too where the guess goes far. A few collinear magnetic orders are tried wherever a moment survives, and the relaxation keeps the starting symmetry unless such an order lowers it. All this is at 0 K, for perfectly ordered crystals, without zero-point energy, spin–orbit coupling, a Hubbard U or long-range dispersion forces. VASP gives the energies, forces and stresses, and our own optimiser moves the atoms and the cell, with the stress corrected for the finite cutoff.", "caveats": ["In tests, the formation energies of hafnium's oxides and nitrides differed by up to 0.07 eV per atom between programs that used the same functional."]}, "values": {"volume_Å3_per_atom": 16.15, "density_g_per_cm3": 11.85, "formation_energy_eV_per_atom": -0.752, "cohesive_energy_eV_per_atom": 5.12, "band_gap_eV": 0.0, "magnetic_order": "none"}, "structure": {"cell": {"a": 6.37}, "sites": [["Pd", "8c", 0.25, 0.25, 0.25], ["Hf", "4a", 0, 0, 0], ["Ga", "4b", 0.5, 0.5, 0.5]], "relaxed_in": "r²SCAN", "starting_structure": "a calculated one from the Alexandria database", "before_relaxation": {"space_group": "Fm-3m", "cell": {"a": 6.421}, "sites": [["Pd", "8c", 0.25, 0.25, 0.25], ["Hf", "4a", 0, 0, 0], ["Ga", "4b", 0.5, 0.5, 0.5]]}}, "notes_on_the_results": {"notes": ["Relaxed Pd₂HfGa: space group Fm-3m, 4 atoms in the primitive cell, 16.15 Å³ per atom, 11.85 g/cm³", "Neighbours: Pd has 4 Hf at 2.76 Å, 4 Ga at 2.76 Å and 6 Pd at 3.18 Å. Hf has 8 Pd at 2.76 Å and 6 Ga at 3.18 Å. Ga has 8 Pd at 2.76 Å and 6 Hf at 3.18 Å.", "Formation energy: −0.752 eV per atom, from fcc Pd (space group Fm-3m, ferromagnetic in r²SCAN, unlike the real metal; the moments lower it by about 10 meV per atom), hcp Hf (space group P6_3/mmc) and α-Ga (space group Cmce).", "Cohesive energy: 5.12 eV per atom, from free atoms. The elements' own are Pd 4.09, Hf 6.43, Ga 2.84. These all leave out spin–orbit coupling, which usually lowers a free atom's energy more than a bound one's, and so would probably lower the crystal's cohesive energy.", "Magnetism: no moments. No lower state came from starting with parallel spins.", "Band gap (r²SCAN): none, so it is a metal. The density of states at the Fermi level, averaged over about 0.1 eV, is 0.53 per eV per atom."]}, "run_times": {"this_calculation": ["The learned potential PET-MAD, first guess at the structure, which DFT may not use (4 atoms): 13 s on 4 vCPUs (Intel Xeon).", "VASP, r²SCAN single point, 3 runs (4 atoms, light settings): from 45 s (7×7×7 k-mesh) to 91 s (7×7×7 k-mesh, spin-polarised) on 4 vCPUs (AMD EPYC), summing to 3.4 min.", "The learned potential PET-OMat, finite-difference Hessian to precondition DFT's relaxation, 2 runs (4 atoms): 8 to 10 s each on 4 vCPUs (Intel Xeon).", "VASP, r²SCAN relaxation (4 atoms, 7×7×7 k-mesh, 2 steps): 1.9 min on 4 vCPUs (AMD EPYC).", "VASP, r²SCAN relaxation (4 atoms, 12×12×12 k-mesh, 2 steps): 4.8 min on 16 vCPUs (AMD EPYC).", "VASP, r²SCAN single point with band energies (4 atoms, 9×9×9 k-mesh, bands at 72 k-points): 2.3 min on 4 vCPUs (AMD EPYC).", "Together these used 1.8 vCPU-hours."]}}